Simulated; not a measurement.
{"material": "amorphous SiO₂/largely crystalline HfO₂ with an oxide layer of 50% In and 50% Nb", "family": "dipole layers between amorphous silica and largely crystalline hafnia", "design": {"dopant": "Nb", "codopant": "In", "share": 50}, "added_cations_1e14_per_cm2": {"In": 3.63, "Nb": 3.63}, "method": "Learned potentials made this structure. NEP89 quenched the two films, and PET-MAD relaxed them, and then, with every mass set to 25 u, melted the middle of the stack at 5000 K, held it at 3200 K for 4.5 ps, cooled it to 1400 K in 9 ps and then to 100 K, and relaxed it. r²SCAN at 500 eV (PAW, Γ point, dipole correction) then relaxed it for up to 12 steps, towards 0.12 eV/Å. Atoms tagged 0 stayed where the potentials put them, and those tagged 2 moved as one body. The undoped stacks' and crystalline oxides' values were calculated beforehand in the DFT code, with the same PAW files. A threshold shift is the vacuum step of a blank, which is the same stack with a layer of HfO₂, less this stack's.", "check_against_measurements": "This method missed its check: for six elements, differences between mean shifts were 0.32 V off, where 0.25 was allowed and predicting no change gives 0.44. That supports a large change's direction, and not its size. The other quantities are unchecked. No measured shift was compared for In. No measured shift was compared for Nb.", "limits": "There is no silicon channel, gate metal or fixed charge, and the layer was put at the interface by hand. The potentials have no explicit long-range electrostatics. PET-MAD's energies favour large dipoles more than r²SCAN's do, so it probably exaggerates differences between layers. The slab's free faces can set its gap. The melt's height is fixed by an assumed volume for each oxide, which the added thickness mostly repeats.", "note": "This is one small glass. Its step scatters from glass to glass by 0.6 to 1.2 V, depending on the layer, so only the mean of many is a prediction. A state's shares are as the DFT code divides it among the atoms, and another division would give other shares.", "zero_of_the_shifts": "The blank only adds HfO₂ to HfO₂, which should shift nothing, yet its vacuum step lies 0.26 ± 0.05 V from that of the stack with no layer, for an unknown cause. So the zero of these shifts is unsure by about that much, and those from the blank were mostly more negative than the measured ones. This layer's mean shift is negative from the blank and positive from the stack with no layer, so the calculation doesn't show which way it moves a threshold.", "threshold_shift_of_all_cells_V": {"mean": -0.036, "standard_error": 0.068, "cells": 126, "mean_from_the_stack_with_no_layer": 0.229}, "r2SCAN": {"vacuum_step_hafnia_less_silica_eV": -1.303, "slab_gap_eV": 3.288, "highest_filled_state_shares": {"O": 0.96, "Si": 0.02, "Hf": 0.0, "Nb": 0.01, "In": 0.01}, "lowest_empty_state_shares": {"O": 0.35, "Si": 0.0, "Hf": 0.06, "Nb": 0.53, "In": 0.06}, "threshold_shift_V": -0.305, "largest_force_left_eV_per_angstrom": 0.09, "dopants": {"In": {"effective_coordination_number": 5.21, "oxygen_bond_angstrom": 2.124, "share_of_its_oxygens_on_Si": 0.3, "share_of_its_oxygens_on_Hf": 0.5}, "Nb": {"effective_coordination_number": 4.61, "oxygen_bond_angstrom": 1.915, "share_of_its_oxygens_on_Si": 0.24, "share_of_its_oxygens_on_Hf": 0.67}}, "Si_O_Si_bridges": 40, "oxygens_on_one_Si": 16, "O_O_bonds": 0}, "structure_from_the_learned_potentials": {"cell_angstrom": [10.5, 10.5, 29.0], "elements": "O O O Si O Si O Si O O O Si Si O Si O Si O O Si O O O Si Si O O O Si Si O Si O Si O Si O Si O Si O O Si O Si O O O O Si O O O O O O O O O O Si O Si O Si O O O O O Si O Hf Hf O Hf O O O O O O Hf O Hf Hf O Hf O Hf O O O O O Hf Hf Hf O O Hf O Hf O O O O Hf Hf O O O Hf O O O Hf O O Hf O O O Hf O O O O O O Hf O Hf O O O Hf O O Hf O O Hf O O O Nb O In O O O O O O In In Nb In O O Nb Nb O O O O O", "tags": "111010011010001111101001000000111001010101100100101101010011110010001110222112122122121111221112111212121121212122121122212221212111212212121221111111111111111111111111", "positions_angstrom": [[2.64, 6.018, 9.882], [0.498, 2.627, 11.105], [3.664, 10.498, 9.118], [3.048, 6.274, 8.304], [5.86, 5.89, 9.662], [3.704, 4.766, 5.839], [3.866, 1.414, 7.349], [4.514, 8.985, 12.496], [1.947, 6.03, 12.472], [5.513, 8.206, 5.224], [5.125, 7.05, 16.255], [8.765, 9.824, 6.157], [5.03, 0.634, 8.166], [2.208, 0.648, 5.4], [0.357, 6.117, 12.71], [0.751, 2.538, 13.89], [5.649, 7.263, 8.82], [10.4, 7.246, 11.646], [9.072, 1.728, 9.45], [8.962, 6.721, 6.348], [4.371, 5.605, 11.844], [8.94, 5.704, 7.628], [10.147, 10.12, 5.312], [3.107, 6.441, 11.4], [7.987, 1.631, 8.143], [7.657, 6.452, 5.377], [0.04, 3.918, 8.785], [5.44, 9.821, 7.275], [5.764, 9.775, 5.668], [8.961, 4.293, 8.424], [8.493, 9.342, 10.944], [7.174, 8.406, 10.97], [1.282, 1.502, 8.882], [3.611, 1.467, 5.749], [2.461, 5.691, 5.236], [6.102, 5.866, 15.558], [8.666, 0.412, 7.347], [10.382, 3.068, 12.541], [1.766, 6.825, 7.483], [1.949, 10.49, 8.798], [6.324, 6.992, 7.422], [8.136, 4.553, 9.791], [5.234, 4.586, 12.749], [6.371, 1.542, 8.216], [6.106, 6.777, 5.816], [1.892, 2.111, 17.999], [8.414, 3.063, 7.494], [5.112, 5.533, 5.413], [10.456, 6.64, 14.211], [1.471, 6.856, 5.874], [6.397, 8.498, 9.539], [1.265, 9.653, 10.015], [4.819, 0.511, 5.072], [5.542, 5.418, 14.119], [8.879, 8.308, 6.753], [6.628, 4.492, 11.878], [3.632, 4.993, 7.459], [3.628, 3.132, 5.426], [3.511, 8.036, 11.588], [10.16, 4.662, 12.558], [8.413, 0.106, 16.501], [6.075, 8.925, 12.024], [1.202, 9.896, 5.819], [1.726, 8.403, 5.339], [7.073, 5.43, 10.655], [1.096, 9.805, 7.423], [4.09, 7.516, 8.502], [7.354, 10.024, 5.34], [8.967, 1.576, 15.933], [4.474, 3.208, 12.863], [0.106, 2.421, 9.532], [10.402, 6.494, 5.606], [4.093, 9.327, 23.494], [9.35, 9.322, 23.506], [5.24, 0.574, 23.928], [5.675, 4.103, 18.588], [1.707, 3.946, 20.134], [0.313, 2.322, 22.109], [0.693, 4.013, 16.455], [5.565, 5.826, 22.109], [5.236, 4.077, 23.923], [4.211, 3.936, 20.087], [4.089, 5.824, 23.493], [8.096, 2.322, 21.923], [10.4, 9.132, 11.31], [1.431, 0.574, 22.391], [9.457, 4.124, 20.079], [2.96, 9.175, 19.757], [3.261, 2.516, 15.372], [8.281, 5.852, 19.81], [0.316, 9.324, 22.111], [8.091, 5.826, 21.922], [4.352, 5.639, 18.304], [9.638, 5.66, 18.124], [4.154, 0.339, 19.672], [1.426, 7.573, 22.387], [3.217, 2.208, 19.716], [0.344, 0.567, 18.704], [6.926, 4.037, 20.286], [2.8, 0.579, 23.866], [9.889, 0.941, 14.196], [10.493, 7.568, 23.921], [3.089, 5.735, 19.824], [5.235, 7.574, 23.924], [4.58, 8.322, 13.995], [9.5, 0.495, 20.149], [8.054, 0.574, 23.884], [5.226, 0.249, 17.847], [4.09, 2.324, 23.496], [6.975, 0.693, 20.186], [2.838, 5.82, 21.904], [4.511, 10.47, 15.857], [1.427, 4.072, 22.388], [2.844, 9.335, 21.906], [1.293, 9.205, 18.391], [5.571, 9.327, 22.114], [8.318, 2.354, 19.819], [9.875, 2.304, 18.397], [2.796, 4.075, 23.862], [9.348, 2.32, 23.506], [0.311, 5.821, 22.106], [6.936, 5.815, 18.41], [8.05, 7.575, 23.879], [6.681, 4.075, 22.405], [10.492, 4.071, 23.923], [6.405, 2.151, 14.639], [2.843, 2.322, 21.905], [7.35, 2.886, 18.051], [2.796, 7.576, 23.856], [1.707, 0.613, 20.219], [8.02, 9.456, 19.783], [8.899, 9.747, 15.191], [9.345, 5.82, 23.505], [7.044, 7.605, 20.332], [8.05, 4.073, 23.879], [8.1, 9.332, 21.923], [0.38, 4.062, 18.584], [10.497, 0.571, 23.926], [9.445, 7.727, 19.61], [6.685, 0.575, 22.408], [4.024, 10.497, 12.692], [5.57, 2.324, 22.115], [6.68, 7.575, 22.406], [9.121, 10.053, 17.849], [4.706, 2.259, 18.172], [0.877, 0.673, 15.736], [0.441, 7.412, 18.503], [6.546, 9.25, 18.38], [0.27, 8.596, 14.961], [7.54, 6.556, 15.586], [6.012, 4.415, 16.415], [1.607, 7.524, 20.253], [2.25, 8.445, 15.483], [6.917, 0.646, 16.745], [10.35, 7.603, 16.712], [4.554, 1.51, 13.956], [9.391, 5.772, 15.921], [4.013, 8.624, 15.744], [5.575, 7.408, 18.518], [9.107, 2.079, 12.796], [4.119, 7.557, 20.061], [1.602, 2.413, 15.973], [7.307, 2.871, 16.027], [8.524, 3.996, 15.306], [1.612, 5.879, 18.368], [7.644, 6.861, 11.21], [3.989, 8.992, 17.831], [0.171, 9.819, 13.186]]}, "structure_after_r2SCAN": {"cell_angstrom": [10.5, 10.5, 29.0], "elements": "O O O Si O Si O Si O O O Si Si O Si O Si O O Si O O O Si Si O O O Si Si O Si O Si O Si O Si O Si O O Si O Si O O O O Si O O O O O O O O O O Si O Si O Si O O O O O Si O Hf Hf O Hf O O O O O O Hf O Hf Hf O Hf O Hf O O O O O Hf Hf Hf O O Hf O Hf O O O O Hf Hf O O O Hf O O O Hf O O Hf O O O Hf O O O O O O Hf O Hf O O O Hf O O Hf O O Hf O O O Nb O In O O O O O O In In Nb In O O Nb Nb O O O O O", "tags": "111010011010001111101001000000111001010101100100101101010011110010001110222112122122121111221112111212121121212122121122212221212111212212121221111111111111111111111111", "positions_angstrom": [[2.603, 5.924, 9.836], [0.538, 2.47, 11.058], [3.657, 10.49, 9.116], [3.048, 6.274, 8.304], [5.83, 5.827, 9.629], [3.704, 4.766, 5.839], [3.866, 1.414, 7.349], [4.41, 8.782, 12.485], [1.881, 5.797, 12.418], [5.513, 8.206, 5.224], [5.041, 6.661, 16.172], [8.765, 9.824, 6.157], [5.03, 0.634, 8.166], [2.208, 0.648, 5.4], [0.278, 5.863, 12.585], [0.687, 2.254, 13.829], [5.643, 7.223, 8.82], [10.367, 6.988, 11.486], [9.069, 1.721, 9.439], [8.962, 6.721, 6.348], [4.31, 5.421, 11.788], [8.94, 5.704, 7.628], [10.147, 10.12, 5.312], [3.044, 6.261, 11.371], [7.987, 1.631, 8.143], [7.657, 6.452, 5.377], [0.04, 3.918, 8.785], [5.44, 9.821, 7.275], [5.764, 9.775, 5.668], [8.961, 4.293, 8.424], [8.469, 9.192, 11.049], [7.116, 8.304, 11.036], [1.288, 1.494, 8.805], [3.611, 1.467, 5.749], [2.461, 5.691, 5.236], [6.027, 5.489, 15.486], [8.666, 0.412, 7.347], [10.343, 2.806, 12.478], [1.766, 6.825, 7.483], [1.944, 10.477, 8.792], [6.324, 6.992, 7.422], [8.141, 4.548, 9.788], [5.161, 4.346, 12.634], [6.371, 1.542, 8.216], [6.106, 6.777, 5.816], [1.741, 1.748, 17.883], [8.414, 3.063, 7.494], [5.112, 5.533, 5.413], [10.332, 6.353, 14.075], [1.471, 6.856, 5.874], [6.419, 8.418, 9.568], [1.222, 9.641, 9.997], [4.819, 0.511, 5.072], [5.468, 5.096, 14.035], [8.879, 8.308, 6.753], [6.552, 4.291, 11.764], [3.632, 4.993, 7.459], [3.628, 3.132, 5.426], [3.431, 7.851, 11.547], [10.089, 4.398, 12.484], [8.28, -0.318, 16.345], [5.978, 8.859, 12.03], [1.202, 9.896, 5.819], [1.726, 8.403, 5.339], [7.014, 5.338, 10.642], [1.096, 9.805, 7.423], [4.09, 7.516, 8.502], [7.354, 10.024, 5.34], [8.839, 1.164, 15.811], [4.413, 2.957, 12.696], [0.116, 2.388, 9.486], [10.402, 6.494, 5.606], [3.938, 8.844, 23.36], [9.195, 8.84, 23.372], [5.085, 0.092, 23.794], [5.522, 3.637, 18.468], [1.564, 3.482, 20.021], [0.159, 1.84, 21.976], [0.529, 3.652, 16.335], [5.411, 5.343, 21.975], [5.081, 3.594, 23.789], [4.073, 3.48, 19.98], [3.934, 5.341, 23.36], [7.941, 1.84, 21.789], [10.392, 8.9, 11.231], [1.276, 0.092, 22.258], [9.314, 3.651, 19.963], [2.818, 8.714, 19.632], [3.169, 2.251, 15.281], [8.138, 5.382, 19.683], [0.162, 8.841, 21.977], [7.936, 5.343, 21.789], [4.201, 5.167, 18.174], [9.501, 5.218, 18.023], [4.001, -0.118, 19.574], [1.271, 7.09, 22.254], [3.072, 1.755, 19.602], [0.206, 0.116, 18.553], [6.782, 3.547, 20.153], [2.645, 0.096, 23.733], [9.821, 0.613, 14.092], [10.338, 7.086, 23.787], [2.944, 5.265, 19.698], [5.081, 7.092, 23.791], [4.516, 8.021, 13.926], [9.36, 0.008, 19.994], [7.899, 0.092, 23.751], [5.123, -0.197, 17.774], [3.936, 1.841, 23.362], [6.822, 0.226, 20.019], [2.684, 5.338, 21.771], [4.332, 10.081, 15.837], [1.272, 3.59, 22.255], [2.69, 8.852, 21.772], [1.153, 8.745, 18.264], [5.416, 8.844, 21.981], [8.17, 1.882, 19.682], [9.725, 1.848, 18.272], [2.642, 3.593, 23.728], [9.193, 1.837, 23.372], [0.156, 5.338, 21.972], [6.79, 5.338, 18.301], [7.896, 7.092, 23.746], [6.526, 3.592, 22.271], [10.338, 3.588, 23.79], [6.301, 1.76, 14.492], [2.689, 1.839, 21.771], [7.211, 2.434, 17.91], [2.642, 7.094, 23.723], [1.553, 0.161, 20.074], [7.891, 8.98, 19.643], [8.812, 9.371, 15.017], [9.19, 5.338, 23.371], [6.891, 7.132, 20.197], [7.895, 3.591, 23.745], [7.945, 8.849, 21.79], [0.231, 3.602, 18.484], [10.342, 0.089, 23.792], [9.296, 7.27, 19.498], [6.531, 0.093, 22.275], [3.803, 10.244, 12.706], [5.415, 1.842, 21.982], [6.526, 7.093, 22.272], [8.995, 9.607, 17.68], [4.567, 1.801, 18.072], [0.782, 0.34, 15.633], [0.295, 6.948, 18.39], [6.434, 8.777, 18.246], [0.171, 8.256, 14.892], [7.477, 6.149, 15.524], [5.902, 4.006, 16.285], [1.454, 7.062, 20.123], [2.14, 8.039, 15.394], [6.784, 0.203, 16.601], [10.237, 7.171, 16.596], [4.411, 1.294, 13.842], [9.335, 5.344, 15.771], [3.896, 8.236, 15.671], [5.436, 6.944, 18.411], [9.097, 1.774, 12.679], [3.967, 7.085, 19.948], [1.501, 2.09, 15.866], [7.195, 2.473, 15.894], [8.415, 3.584, 15.161], [1.467, 5.419, 18.255], [7.518, 6.745, 11.314], [3.875, 8.538, 17.754], [0.168, 9.518, 13.101]]}, "run_times": ["melt and quench of 2 cells with the learned potential PET-MAD, 64 runs (168 atoms): 4,223 to 6,777 s each on 4 vCPUs (AMD EPYC).", "r²SCAN relaxation, 127 runs (168 atoms): 143 to 1,041 s each on 16 vCPUs (AMD EPYC, Intel Xeon).", "HSE06 single point, 4 runs (168 atoms): 606 to 761 s each on 16 vCPUs (AMD EPYC, Intel Xeon)."]}